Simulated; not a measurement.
{"formula": "Sr2BiInS5", "space_group": "Cmc2_1", "property": "relaxed structure and formation energy", "method": {"name": "r²SCAN+rVV10", "program": "dft", "known_error": "On compounds with a large volume per atom in our tests, it missed measured formation enthalpies by 0.06 eV per atom and volumes by 1.7% on average. Its competing phases and elements may have used one too. Put on one zero, their energies agreed within 0.13 meV per atom in nine of ten, but about one magnetic run in fifty ended in another state."}, "notes": ["A learned potential took the relaxation's first steps, and DFT finished it. No distortion of lower symmetry was looked for, except any that an order of spins or orbitals brings, so the crystal may be unstable against one.", "The values with spin–orbit coupling rest on a further run, with no atom moved. All the others leave it out. In our tests on four compounds of Pb, formation energies lay 0.12 eV per atom below measured enthalpies on average without the coupling, and 0.03 below with it.", "The hull is built from a list of measured and predicted phases of these elements, in the same method. Most of those were relaxed by a learned potential and then loosely by DFT, which in a few left the potential's cell as it was.", "Without spin–orbit coupling, which lowers free atoms of Tl, Pb, Bi and Po, the cohesive energy is too high.", "A label such as Sr1 counts that element's sites, in the structure's order.", "Our list of phases has no other structure of this formula, so none was compared.", "Without spin–orbit coupling, the gap in r²SCAN+rVV10 of a compound of Pb, Bi or Po can be far wider than the real one, as it is in PbTe and Bi₂Te₃.", "With spin–orbit coupling a gap in r²SCAN+rVV10 is usually too narrow, so it needn't be nearer the real one than the gap without."], "structure": {"cell": {"a": 4.061, "b": 17.787, "c": 12.425}, "sites": [["Sr", "4a", 0, 0.1101, 0], ["Sr", "4a", 0, 0.1293, 0.3717], ["Bi", "4a", 0, 0.2174, 0.6603], ["In", "4a", 0, 0.4477, 0.2382], ["S", "4a", 0, 0.0448, 0.6244], ["S", "4a", 0, 0.2817, 0.0093], ["S", "4a", 0, 0.316, 0.3207], ["S", "4a", 0, 0.3634, 0.6824], ["S", "4a", 0, 0.4933, 0.9127]], "relaxed_in": "r²SCAN+rVV10", "before_relaxation": {"source": "a calculated one from the Alexandria database", "space_group": "Cmc2_1", "cell": {"a": 4.095, "b": 18.033, "c": 12.57}, "sites": [["Sr", "4a", 0, 0.1104, 0], ["Sr", "4a", 0, 0.1285, 0.3692], ["Bi", "4a", 0, 0.2169, 0.6572], ["In", "4a", 0, 0.4468, 0.2365], ["S", "4a", 0, 0.0454, 0.6222], ["S", "4a", 0, 0.281, 0.0058], ["S", "4a", 0, 0.3157, 0.3162], ["S", "4a", 0, 0.3625, 0.6805], ["S", "4a", 0, 0.4939, 0.9103]]}}, "values": {"formation_energy_eV_per_atom": -1.469, "energy_above_hull_meV_per_atom": 0, "cohesive_energy_eV_per_atom": 4.19, "band_gap_eV": 1.86, "gap_is_direct": false, "least_direct_gap_eV": 2.23, "density_g_per_cm3": 4.88, "volume_Å3_per_atom": 24.93, "magnetic_order": "none", "formation_energy_with_spin_orbit_eV_per_atom": -1.431, "band_gap_with_spin_orbit_eV": 1.66, "least_direct_gap_with_spin_orbit_eV": 2.04, "dimensions_of_bonding": 3, "is_polar": true, "nearest_neighbours_Å": {"In–S": 2.41, "Bi–S": 2.61, "Sr–S": 3.02}, "neighbours": {"Sr1 and Sr2": "8 S at 3.02 to 3.48 Å", "Bi": "6 S at 2.61 to 3.10 Å [BiS₆ octahedron, uneven bonds, angles 84 to 98°]", "In": "4 S (1 at 2.41, 2 at 2.48 and 1 at 2.56 Å) [InS₄, with angles of 92, 106, 110 and 119°]", "S1": "2 In at 2.48 Å (110° apart), 1 Bi at 3.10 Å and 2 Sr at 3.16 and 3.48 Å", "S2": "2 Bi at 2.76 Å (95° apart) and 3 Sr (1 at 3.05 and 2 at 3.09 Å)", "S3": "1 In at 2.56 Å, 2 Bi at 2.91 Å and 3 Sr (2 at 3.29 and 1 at 3.38 Å)", "S4": "1 Bi at 2.61 Å and 4 Sr (2 at 3.08 and 2 at 3.11 Å)", "S5": "1 In at 2.41 Å and 4 Sr (2 at 3.02 and 2 at 3.10 Å)"}, "shortest_distances_of_other_pairs_Å": {"Bi–In": 3.7, "Sr–Bi": 3.91, "Sr–In": 3.97}, "lowest_mixture_of_other_formulas": [{"formula": "Sr4Bi6S13", "space_group": "P2_1/m", "share_of_atoms": 0.426, "formation_energy_eV_per_atom": -1.178, "structure_is_by_analogy": true}, {"formula": "SrIn2S4", "space_group": "Fddd", "share_of_atoms": 0.389, "formation_energy_eV_per_atom": -1.296, "structure_is_from": "the Materials Project"}, {"formula": "SrS", "space_group": "Fm-3m", "share_of_atoms": 0.185, "formation_energy_eV_per_atom": -2.489, "structure_is_from": "the Materials Project"}], "energy_above_that_mixture_meV_per_atom": -2}, "notes_on_the_results": {"notes": ["Through its 8 S, Sr1 shares faces with 3 Sr, edges with 3 Sr, 3 Bi and 2 In, and corners with 4 Sr, 3 Bi and 2 In. Through its 8 S, Sr2 shares faces with 3 Sr and 1 Bi, edges with 3 Sr and 2 Bi, and corners with 4 Sr, 2 Bi and 5 In. Through its 6 S, Bi shares a face with 1 Sr, edges with 5 Sr, 2 Bi and 2 In, and corners with 5 Sr. Through its 4 S, In shares edges with 2 Sr and 2 Bi, and corners with 7 Sr and 2 In (In–S–In 110°).", "The formation energy is relative to fcc Sr (ferromagnetic in r²SCAN+rVV10, unlike the real metal; the moments lower that metal by about 8 meV per Sr atom), rhombohedral Bi, fcc In and orthorhombic S₈.", "No moments survive from a start with parallel spins.", "The band gap is indirect, from a point near k = (0.24, 1, 0) to Γ. The least direct gap lies at Γ. Here k is in the reciprocal axes of the conventional cell."]}, "run_times": {"relaxation_and_ground_state": ["The learned potential PET-MAD, first guess at the structure, which DFT may not use (18 atoms): 13 s on 4 vCPUs (AMD EPYC).", "r²SCAN+rVV10 single point, 2 runs (18 atoms): 20 s (20 k-points) and 37 s (24 k-points, spin-polarised) on 4 vCPUs (AMD EPYC).", "r²SCAN+rVV10 single point (18 atoms, 120 k-points): 18 s on 16 vCPUs (AMD EPYC).", "r²SCAN+rVV10 relaxation (18 atoms, 24 k-points, 7 steps): 17 s on 16 vCPUs (AMD EPYC).", "r²SCAN+rVV10 single point with band energies (18 atoms, 24 k-points, bands at 48 k-points): 17 s on 16 vCPUs (AMD EPYC).", "r²SCAN+rVV10 single point with band energies (18 atoms, 24 k-points, bands at 10 k-points): 27 s on 4 vCPUs (AMD EPYC).", "r²SCAN+rVV10+SOC single point with band energies, 2 runs (18 atoms, 20 k-points): 36 s (with a search for the band edges over many further k-points) and 40 s (bands at 12 k-points) on 16 vCPUs (AMD EPYC).", "Together these used 41 vCPU-minutes."]}}